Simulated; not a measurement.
{"fragment": "MoO(NH3)(OH)", "formula": "MoH4NO2", "face": "β-Mo₂N(001)", "about": "Part of a network of reactions for the thermal atomic layer deposition of Mo2N on itself. The slab was cut from the crystal at rev-vdW-DF2's lattice (a = 4.244, c = 7.987 Å), and is 10.3 Å thick, with its lowest 67% of atoms held and Mo and N outermost. In rev-vdW-DF2 it had the lowest surface energy of 12 endings with the film's own formula, of 8 low-index faces that aren't polar, each in its smallest cell. In rev-vdW-DF2's tests of this slab with Cl, CO and an adatom, a finer k-mesh than the energies' moved an energy of adsorption by up to 0.03 eV (1.3%), a wider cell (where the site was the same) by 0.01 eV (0.4%), and more held layers by 0.01 eV (0.6%), where the percentages are of those energies' mean size. In rev-vdW-DF2 3.5% of the bulk crystal's phonon modes are imaginary, down to 125i cm⁻¹, so it may distort, though this slab didn't. By that functional's static energies this ending would take up more N wherever the film is stable, so a lone fragment here binds to a face that would probably be partly covered. Vibrations are taken on a rigid slab, so by the reduced mass the stretch of a bond to one of its N, other than H's, can be a quarter or more too low. The film is taken to be this form of the crystal, though it may grow in another, or be amorphous.", "method": "Plane-wave PAW DFT. rev-vdW-DF2 made the structures and vibrations, from starts that learned potentials proposed, and r²SCAN+rVV10, optB88-vdW and RPBE are single points on those structures. optB88-vdW is close kin to rev-vdW-DF2, so their agreement shows little, and RPBE has no dispersion, so it binds large fragments too weakly. A star marks what is adsorbed. Each fragment is alone in its cell on a clean face, where a film that grows is crowded and rough. Energies are electronic, with no zero-point energy unless they say so. The slab is Mo72N36, with its lowest 72 atoms held, in a cell of 1.08 nm² by 27.5 Å, with a dipole correction. Its k-mesh is 2×2 shifted for structures and 3×3 shifted for energies, which are extrapolated from a Gaussian smearing of 0.2 eV. Each energy had a search for lower electronic states. rev-vdW-DF2's also tested for a magnet, and the other methods have spin only where it found one. Free molecules and solids were relaxed in rev-vdW-DF2 too, in cells and meshes of their own, and each method has one cutoff for them and the slab. Atoms count as bonded within 1.22 times the sum of their covalent radii plus 0.1 Å, and hollows of different stacking aren't told apart. Wavenumbers are with the slab held still, so by the reduced mass the stretch of a bond to one of its atoms is too low, by up to about half where that atom is much the lighter.", "search": "The learned potential PET-MAD relaxed 112 starts, which were made by docking it at random sites. It then tried 64 changes to the lowest. Another learned potential relaxed 144 more starts. DFT relaxed 3 of the proposed structures.", "known_errors": ["Against 9 binding energies of H, O and small molecules on Ru, Rh and Ir, derived from measurements, the mean absolute error was 0.33 eV (29% of the mean size) in rev-vdW-DF2, 0.49 (43%) in r²SCAN+rVV10, 0.33 (29%) in optB88-vdW and 0.29 (25%) in RPBE. In rev-vdW-DF2, all of them were too strong. RPBE's error is mostly that of NH₃ and two alkanes, which it binds too weakly or not at all. In rev-vdW-DF2, 7 differences between them of over 0.2 eV (0.61 on average) were 25% off, and 100% had the right sign. So rev-vdW-DF2 missed our pass mark (0.2 eV and 25%, with differences under 50% off and 85% right in sign). Trends between faces are barely tested. No measured case had a halogen, a precursor or a large ligand, or was on Mo or a compound.", "In all 26 whole reactions that were checked against tabulated enthalpies (of metal halides, carbonyls and RuO₄), all four methods put the way from the gaseous precursor to the film too far uphill, by a mean 1.6 to 1.9 eV a molecule (47% to 57% of the mean size). Their spread doesn't show this error, and how it's shared among the steps is unknown.", "A random 75 early fragments were searched again, about three times as hard and from another seed. In rev-vdW-DF2 that found a state over 0.1 eV lower (3% of a mean formation energy) in 6 of them, by at most 0.8 eV. The larger ones among them had had about 50 to 65 starts on PET-MAD, where later ones have 112."], "first_starts_that_became_something_else_on_PET-MAD": {"MoO(OH)* + NH3*": 13, "MoO(NH3)* + OH*": 1}, "formation_energy_eV": {"reaction": "Mo(solid) + NH3(g) + 2 H2O(g) → MoO(NH3)(OH)* + 1.5 H2(g)", "rev-vdW-DF2": -3.06, "r²SCAN+rVV10": -3.29, "optB88-vdW": -3.25, "RPBE": -1.8, "range": "1.49 eV, 52% of their mean size (0.23 eV without RPBE)", "signs": "agree"}, "in_rev-vdW-DF2": {"bonded": "Mo to 4 Mo; O to 1 Mo (×2)", "bonds_to_the_slab_Å": {"Mo1–Mo(s)": [2.62, 2.65, 2.73, 2.8], "O6–Mo(s)": [2.13], "O8–Mo(s)": [2.01]}, "own_bonds_Å": {"Mo1–N2": 2.28, "N2–H3": 1.02, "N2–H4": 1.02, "N2–H5": 1.02, "Mo1–O6": 2.07, "O6–H7": 0.97, "Mo1–O8": 1.86}, "bader_charge_e": -0.53, "bader_charges_e": {"Mo1": 0.95, "N2": -1.04, "H3": 0.4, "H4": 0.37, "H5": 0.38, "O6": -1.16, "H7": 0.55, "O8": -0.99}, "work_function_eV": {"clean": 4.15, "with_it": 2.93}, "d_band_centre_of_the_bonded_atoms_when_clean_eV": -0.3, "largest_move_of_a_slab_atom_Å": 0.12, "wavenumbers_cm-1": "35 85 109 138 161 175 190 261 341 364 406 451 510 530 580 675 679 1123 1587 1601 3344 3458 3468 3614", "poses_and_their_eV_above_it_on_the_structures_mesh": [["Mo to 4 Mo; O to 1 Mo (×2)", 0.0], ["Mo to 4 Mo; O to 1 Mo (×2)", 0.17]], "structure_Å": "Mo1 0.00 0.00 1.49; N2 0.00 -0.13 3.77; H3 -0.56 -0.97 3.97; H4 -0.44 0.67 4.23; H5 0.94 -0.25 4.16; O6 1.43 1.45 1.84; H7 1.22 2.33 2.20; O8 -1.32 -1.28 1.72; Mo(s) 1.52 1.54 -0.29; Mo(s) -1.50 -1.46 -0.27; Mo(s) -1.41 1.47 -0.22; Mo(s) 1.43 -1.39 -0.21"}, "run_times": ["a search for a fragment's poses with the learned potential PET-MAD (116 atoms): 1,092 s on 16 vCPUs (Intel Xeon).", "relaxations with a learned potential, and not DFT (116 atoms): 32 s on one shared H100.", "rev-vdW-DF2 relaxation of a slab, 4 runs (108 to 116 atoms): 56 to 415 s each on 16 vCPUs (AMD EPYC).", "rev-vdW-DF2 single point on a slab, with a search for lower electronic states, 3 runs (108 to 116 atoms): 31 to 1,487 s each on 16 vCPUs (AMD EPYC, Intel Xeon).", "r²SCAN+rVV10 single point on a slab, with a search for lower electronic states, 2 runs (108 to 116 atoms): 168 to 227 s each on 16 vCPUs (AMD EPYC).", "optB88-vdW single point on a slab, with a search for lower electronic states, 2 runs (108 to 116 atoms): 95 to 180 s each on 16 vCPUs (Intel Xeon).", "RPBE single point on a slab, with a search for lower electronic states, 2 runs (108 to 116 atoms): 60 to 122 s each on 16 vCPUs (AMD EPYC, Intel Xeon).", "rev-vdW-DF2 force constants of an adsorbate by finite differences in the DFT code, 2 runs (116 atoms): 572 to 1,010 s each on 16 vCPUs (AMD EPYC, Intel Xeon)."]}